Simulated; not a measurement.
{"formula": "Ba2CaB2S6", "space_group": "C2/m", "property": "electronic permittivity and Born charges", "method": {"name": "HSE06 perturbation theory, with the ions held, on the structure from r²SCAN", "program": "dft", "known_error": "In our tests of HSE06 on 19 crystals without moments, the electronic permittivity was typically 2% from the measured one, and at worst 35% too low."}, "notes": ["The indices and the reflectance, at normal incidence, hold well below the gap and above the vibrations, and the polarisability is by Clausius and Mossotti's relation. A single permittivity is a mean over directions, and the single index and the reflectance follow from the mean electronic permittivity. The principal indices are listed lowest first, and the birefringence is their spread.", "Tensors have x along a and y in the plane of a and b, and a Born tensor is that of the atom at its site's listed position, with a row for each direction of the field. An element's sites are numbered in the structure's order.", "The structure's stability wasn't tested in HSE06.", "The remaining notes are on the crystal's structure and ground state.", "The gap in r²SCAN is typically 20 to 30% too narrow, by our tests."], "values": {"electronic_permittivity": 4.38, "refractive_index": 2.09, "principal_refractive_indices": [1.909, 2.173, 2.182], "birefringence": 0.273, "reflectance_below_the_gap": 0.125, "electronic_polarisability_Å3_per_formula_unit": 33.6, "electronic_permittivity_tensor": [[4.66, 0, 0.32], [0, 4.72, 0], [0.32, 0, 3.75]], "born_charges_e": [{"site": "Ba", "mean": 2.75, "tensor": [[2.79, 0, 0.06], [0, 2.9, 0], [-0.1, 0, 2.57]]}, {"site": "Ca", "mean": 2.6, "tensor": [[3.0, 0, -0.17], [0, 2.4, 0], [0.23, 0, 2.41]]}, {"site": "B", "mean": 1.72, "tensor": [[2.35, 0, 1.06], [0, 2.61, 0], [1.06, 0, 0.2]]}, {"site": "S1", "mean": -1.93, "tensor": [[-2.82, 0, -0.84], [0, -1.51, 0], [-0.77, 0, -1.45]]}, {"site": "S2", "mean": -1.92, "tensor": [[-1.91, 0.46, -0.1], [0.4, -2.6, 0.15], [-0.15, 0.24, -1.26]]}]}, "structure": {"cell": {"a": 11.569, "b": 6.582, "c": 8.014, "beta": 119.38}, "sites": [["Ba", "4i", 0.2086, 0, 0.7064], ["Ca", "2a", 0, 0, 0], ["B", "4i", 0.4525, 0, 0.2498], ["S", "4i", 0.2747, 0, 0.1555], ["S", "8j", 0.0442, 0.2624, 0.2982]], "relaxed_in": "r²SCAN", "starting_structure": "a calculated one from the Open Quantum Materials Database"}, "ground_state": {"method": "r²SCAN", "program": "dft", "energy_above_hull_meV_per_atom": 31, "magnetic_order": "none"}, "run_times": {"this_property": ["HSE06 single point (11 atoms, 18 k-points): 13 s on 16 vCPUs (Intel Xeon).", "HSE06 DFPT permittivity and Born charges with their ground state (11 atoms, 18 k-points, further k-points of its own for the field's response): 2.0 min on 16 vCPUs (Intel Xeon).", "Together these used 35 vCPU-minutes."]}}